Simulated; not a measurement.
{"material": "amorphous SiO₂/largely crystalline HfO₂ with an oxide layer of 50% Mo and 50% Ta", "family": "dipole layers between amorphous silica and largely crystalline hafnia", "design": {"dopant": "Mo", "codopant": "Ta", "share": 50}, "added_cations_1e14_per_cm2": {"Mo": 3.63, "Ta": 3.63}, "method": "Learned potentials made this structure. NEP89 quenched the two films, and PET-MAD relaxed them, and then, with every mass set to 25 u, melted the middle of the stack at 5000 K, held it at 3200 K for 4.5 ps, cooled it to 1400 K in 9 ps and then to 100 K, and relaxed it. r²SCAN at 500 eV (PAW, Γ point, dipole correction) then relaxed it for up to 12 steps, towards 0.12 eV/Å. Atoms tagged 0 stayed where the potentials put them, and those tagged 2 moved as one body. The undoped stacks' and crystalline oxides' values were calculated beforehand in the DFT code, with the same PAW files. A threshold shift is the vacuum step of a blank, which is the same stack with a layer of HfO₂, less this stack's.", "check_against_measurements": "This method missed its check: for six elements, differences between mean shifts were 0.32 V off, where 0.25 was allowed and predicting no change gives 0.44. That supports a large change's direction, and not its size. The other quantities are unchecked. No measured shift was compared for Mo.", "limits": "There is no silicon channel, gate metal or fixed charge, and the layer was put at the interface by hand. The potentials have no explicit long-range electrostatics. PET-MAD's energies favour large dipoles more than r²SCAN's do, so it probably exaggerates differences between layers. The slab's free faces can set its gap. The melt's height is fixed by an assumed volume for each oxide, which the added thickness mostly repeats.", "note": "This is one small glass. Its step scatters from glass to glass by 0.6 to 1.2 V, depending on the layer, so only the mean of many is a prediction. A state's shares are as the DFT code divides it among the atoms, and another division would give other shares.", "zero_of_the_shifts": "The blank only adds HfO₂ to HfO₂, which should shift nothing, yet its vacuum step lies 0.26 ± 0.05 V from that of the stack with no layer, for an unknown cause. So the zero of these shifts is unsure by about that much, and those from the blank were mostly more negative than the measured ones.", "threshold_shift_of_all_cells_V": {"mean": -0.344, "standard_error": 0.074, "cells": 125, "mean_from_the_stack_with_no_layer": -0.078}, "r2SCAN": {"vacuum_step_hafnia_less_silica_eV": -0.671, "slab_gap_eV": 1.619, "highest_filled_state_shares": {"Si": 0.0, "O": 0.95, "Hf": 0.05, "Ta": 0.0, "Mo": 0.0}, "lowest_empty_state_shares": {"Si": 0.02, "O": 0.42, "Hf": 0.0, "Ta": 0.0, "Mo": 0.56}, "threshold_shift_V": -1.634, "largest_force_left_eV_per_angstrom": 0.093, "dopants": {"Mo": {"effective_coordination_number": 3.98, "oxygen_bond_angstrom": 1.801, "share_of_its_oxygens_on_Si": 0.29, "share_of_its_oxygens_on_Hf": 0.29}, "Ta": {"effective_coordination_number": 5.62, "oxygen_bond_angstrom": 1.96, "share_of_its_oxygens_on_Si": 0.16, "share_of_its_oxygens_on_Hf": 0.68}}, "Si_O_Si_bridges": 42, "oxygens_on_one_Si": 12, "O_O_bonds": 0}, "structure_from_the_learned_potentials": {"cell_angstrom": [10.5, 10.5, 30.0], "elements": "Si O Si Si Si O O Si O O Si O O O O O Si O Si O O O O Si O Si Si O O O O Si O O O Si Si Si O O O Si Si Si Si O Si O O O O O O Si O O Si O O O O O O O O O Si O O Si O O Hf Hf O O O O Hf O Hf O O O O O O O Hf O O O O Hf Hf O O O Hf Hf O O Hf Hf O O O Hf O O O O O O O Hf Hf O Hf O O O O O O O O Hf O Hf O Hf Hf O O Hf O Hf O Hf O Hf Hf O Ta O O O O O Mo O O O Ta O Ta O O O Mo O Mo O O O O O Ta O O O O Mo", "tags": "000101000001100001110101011000110100001110110110101011000011010011101011212221211122111211212222122122212211221122212211112211121211211221221111111111111111111111111111111111", "positions_angstrom": [[4.517, 4.554, 6.151], [3.075, 4.313, 6.844], [4.161, 9.939, 6.168], [8.367, 10.441, 12.768], [8.043, 7.101, 6.234], [4.033, 0.706, 10.307], [4.951, 3.144, 5.494], [3.866, 0.668, 8.649], [1.1, 3.578, 8.511], [8.564, 9.489, 8.6], [5.426, 1.963, 6.512], [8.241, 10.439, 11.129], [2.002, 4.931, 19.186], [9.339, 2.092, 8.239], [1.422, 2.11, 6.404], [8.844, 5.83, 5.637], [1.598, 0.598, 6.984], [7.034, 0.098, 13.621], [3.607, 0.952, 11.887], [6.98, 8.332, 10.38], [9.036, 8.365, 6.296], [3.398, 5.443, 9.322], [6.899, 2.22, 7.077], [6.733, 4.99, 12.932], [2.257, 0.732, 8.463], [6.119, 7.083, 10.851], [8.374, 9.158, 10.156], [7.51, 6.721, 7.731], [4.508, 1.939, 7.865], [8.569, 0.456, 6.342], [8.865, 8.906, 13.082], [0.079, 7.212, 11.268], [5.689, 4.797, 7.258], [4.468, 7.432, 11.059], [2.621, 10.382, 5.949], [6.006, 6.187, 8.03], [9.541, 4.578, 6.353], [8.461, 1.982, 6.858], [2.17, 0.275, 12.321], [5.994, 6.017, 9.64], [9.69, 8.288, 10.515], [9.264, 9.726, 7.132], [3.963, 3.956, 12.838], [1.56, 0.311, 13.844], [1.624, 3.633, 6.958], [0.928, 1.758, 14.136], [10.012, 2.474, 13.868], [5.227, 0.574, 5.696], [6.629, 6.486, 12.254], [0.638, 4.596, 6.094], [10.452, 3.679, 12.842], [5.017, 7.252, 7.309], [3.731, 5.428, 20.922], [5.592, 0.293, 14.276], [9.304, 4.631, 7.986], [4.519, 5.859, 5.16], [5.155, 7.275, 5.683], [0.322, 10.137, 7.177], [6.878, 0.934, 17.321], [4.665, 0.331, 12.931], [6.736, 7.377, 5.299], [9.44, 6.196, 14.788], [4.384, 8.617, 5.262], [4.37, 9.854, 7.808], [3.465, 2.545, 12.259], [9.66, 3.4, 10.41], [9.503, 4.305, 11.726], [8.979, 3.137, 5.836], [1.479, 7.081, 10.339], [10.008, 3.449, 8.871], [2.699, 10.282, 14.92], [8.009, 4.258, 12.306], [3.716, 2.908, 23.32], [1.863, 6.302, 20.682], [8.96, 1.497, 22.834], [3.718, 1.536, 24.794], [1.969, 4.026, 23.018], [3.845, 7.945, 21.228], [0.218, 2.912, 23.315], [9.553, 7.528, 19.044], [8.503, 4.802, 16.057], [3.946, 4.527, 14.329], [5.465, 1.498, 22.834], [3.714, 6.796, 24.765], [1.949, 10.258, 19.352], [10.481, 5.332, 20.562], [3.686, 0.052, 21.135], [1.972, 9.283, 23.006], [7.3, 3.749, 19.28], [4.965, 6.772, 16.289], [7.217, 4.356, 24.838], [0.163, 7.929, 21.209], [3.713, 4.354, 24.84], [0.22, 8.166, 23.286], [5.465, 5.504, 24.404], [8.965, 4.023, 23.023], [1.248, 7.778, 15.484], [3.723, 9.592, 24.824], [8.97, 0.242, 24.412], [8.832, 1.017, 20.714], [5.465, 4.024, 23.028], [0.219, 4.356, 24.833], [7.22, 8.163, 23.29], [3.791, 3.947, 19.465], [0.216, 6.796, 24.758], [5.462, 6.751, 22.812], [2.167, 2.438, 19.042], [8.887, 6.666, 20.753], [5.474, 9.281, 23.009], [1.969, 6.756, 22.808], [0.435, 2.707, 21.065], [6.756, 5.004, 14.569], [7.214, 1.538, 24.795], [0.221, 9.594, 24.824], [0.219, 1.537, 24.785], [5.496, 1.097, 20.678], [3.721, 8.164, 23.288], [7.214, 6.796, 24.766], [5.038, 4.905, 15.936], [3.743, 2.644, 21.105], [6.623, 3.77, 16.882], [0.898, 3.508, 17.138], [8.961, 6.752, 22.809], [7.224, 9.593, 24.829], [5.525, 5.011, 19.184], [3.931, 3.786, 17.276], [0.351, 9.045, 17.523], [1.968, 5.504, 24.397], [0.222, 0.087, 21.047], [7.214, 2.91, 23.321], [7.122, 2.646, 21.101], [5.492, 6.558, 20.574], [8.966, 5.504, 24.399], [9.244, 3.182, 15.1], [7.164, 7.738, 21.134], [5.472, 0.242, 24.413], [1.973, 1.5, 22.832], [0.215, 3.761, 19.195], [8.969, 9.281, 23.007], [1.972, 0.242, 24.41], [7.129, 0.078, 20.897], [1.986, 1.324, 20.752], [5.207, 8.557, 17.059], [5.346, 9.641, 15.378], [8.624, 8.248, 17.476], [9.19, 1.291, 13.102], [5.576, 2.456, 19.039], [9.189, 10.042, 19.175], [2.804, 2.535, 15.334], [8.988, 2.449, 19.332], [1.697, 9.324, 16.275], [5.47, 4.18, 12.307], [4.783, 7.664, 18.988], [4.969, 10.2, 19.061], [0.297, 9.184, 19.651], [6.977, 8.91, 17.841], [9.999, 7.939, 14.307], [4.048, 1.204, 17.248], [1.355, 0.749, 16.844], [7.517, 5.275, 20.532], [3.068, 6.292, 10.707], [5.557, 1.769, 15.071], [5.613, 1.976, 16.978], [0.62, 7.486, 12.732], [7.969, 6.608, 16.964], [1.944, 7.834, 19.427], [3.143, 8.981, 17.267], [8.987, 8.768, 15.722], [3.582, 9.142, 19.729], [2.975, 5.084, 12.026], [9.021, 4.495, 18.041], [0.434, 9.781, 14.377], [9.847, 5.792, 11.222], [2.232, 2.34, 16.896]]}, "structure_after_r2SCAN": {"cell_angstrom": [10.5, 10.5, 30.0], "elements": "Si O Si Si Si O O Si O O Si O O O O O Si O Si O O O O Si O Si Si O O O O Si O O O Si Si Si O O O Si Si Si Si O Si O O O O O O Si O O Si O O O O O O O O O Si O O Si O O Hf Hf O O O O Hf O Hf O O O O O O O Hf O O O O Hf Hf O O O Hf Hf O O Hf Hf O O O Hf O O O O O O O Hf Hf O Hf O O O O O O O O Hf O Hf O Hf Hf O O Hf O Hf O Hf O Hf Hf O Ta O O O O O Mo O O O Ta O Ta O O O Mo O Mo O O O O O Ta O O O O Mo", "tags": "000101000001100001110101011000110100001110110110101011000011010011101011212221211122111211212222122122212211221122212211112211121211211221221111111111111111111111111111111111", "positions_angstrom": [[4.517, 4.554, 6.151], [3.075, 4.313, 6.844], [4.161, 9.939, 6.168], [8.554, 10.503, 12.699], [8.043, 7.101, 6.234], [4.107, 0.723, 10.265], [4.951, 3.144, 5.494], [3.866, 0.668, 8.649], [1.1, 3.578, 8.511], [8.564, 9.489, 8.6], [5.426, 1.963, 6.512], [8.417, 10.495, 11.065], [2.284, 4.809, 19.032], [9.339, 2.092, 8.239], [1.422, 2.11, 6.404], [8.844, 5.83, 5.637], [1.598, 0.598, 6.984], [7.195, 0.18, 13.488], [3.717, 1.02, 11.836], [7.013, 8.421, 10.394], [9.036, 8.365, 6.296], [3.52, 5.613, 9.185], [6.899, 2.22, 7.077], [6.86, 5.074, 12.875], [2.257, 0.732, 8.463], [6.157, 7.162, 10.832], [8.437, 9.175, 10.154], [7.51, 6.721, 7.731], [4.508, 1.939, 7.865], [8.569, 0.456, 6.342], [9.036, 8.971, 13.01], [0.232, 7.244, 11.147], [5.689, 4.797, 7.258], [4.523, 7.563, 10.977], [2.621, 10.382, 5.949], [6.006, 6.187, 8.03], [9.541, 4.578, 6.353], [8.461, 1.982, 6.858], [2.276, 0.359, 12.241], [6.051, 6.058, 9.647], [9.707, 8.222, 10.442], [9.264, 9.726, 7.132], [4.116, 4.025, 12.745], [1.709, 0.346, 13.777], [1.624, 3.633, 6.958], [1.097, 1.793, 14.132], [10.198, 2.517, 13.816], [5.227, 0.574, 5.696], [6.65, 6.574, 12.238], [0.638, 4.596, 6.094], [10.637, 3.702, 12.768], [5.017, 7.252, 7.309], [4.017, 5.297, 20.76], [5.76, 0.366, 14.151], [9.304, 4.631, 7.986], [4.519, 5.859, 5.16], [5.155, 7.275, 5.683], [0.322, 10.137, 7.177], [7.16, 0.993, 17.076], [4.803, 0.387, 12.831], [6.736, 7.377, 5.299], [9.57, 6.23, 14.631], [4.384, 8.617, 5.262], [4.37, 9.854, 7.808], [3.596, 2.619, 12.17], [9.659, 3.366, 10.404], [9.676, 4.347, 11.677], [8.979, 3.137, 5.836], [1.616, 7.252, 10.195], [10.008, 3.449, 8.871], [2.903, 10.25, 14.752], [8.195, 4.46, 12.264], [4.01, 2.746, 23.138], [2.159, 6.184, 20.51], [9.253, 1.336, 22.653], [4.012, 1.374, 24.612], [2.262, 3.864, 22.836], [4.097, 7.787, 21.047], [0.511, 2.75, 23.133], [9.865, 7.416, 18.894], [8.667, 4.845, 15.99], [4.084, 4.61, 14.23], [5.758, 1.336, 22.652], [4.008, 6.634, 24.583], [2.231, 10.141, 19.181], [10.772, 5.201, 20.402], [3.986, -0.102, 20.959], [2.265, 9.121, 22.824], [7.581, 3.634, 19.128], [5.204, 6.817, 16.189], [7.51, 4.195, 24.657], [0.48, 7.781, 21.032], [4.007, 4.192, 24.658], [0.513, 8.004, 23.104], [5.758, 5.342, 24.222], [9.258, 3.861, 22.841], [1.452, 7.754, 15.276], [4.016, 9.43, 24.642], [9.263, 0.08, 24.23], [9.095, 0.88, 20.53], [5.758, 3.862, 22.846], [0.512, 4.194, 24.651], [7.513, 8.001, 23.108], [4.077, 3.832, 19.324], [0.509, 6.634, 24.576], [5.756, 6.589, 22.63], [2.474, 2.314, 18.859], [9.177, 6.52, 20.578], [5.767, 9.119, 22.827], [2.262, 6.594, 22.626], [0.73, 2.564, 20.877], [6.896, 5.067, 14.498], [7.507, 1.376, 24.614], [0.514, 9.432, 24.642], [0.512, 1.375, 24.603], [5.775, 0.963, 20.487], [4.014, 8.002, 23.106], [7.507, 6.634, 24.585], [5.216, 4.958, 15.832], [4.026, 2.493, 20.933], [6.839, 3.806, 16.731], [1.168, 3.437, 16.978], [9.254, 6.591, 22.627], [7.517, 9.431, 24.648], [5.811, 4.908, 19.028], [4.186, 3.712, 17.137], [0.623, 8.962, 17.376], [2.262, 5.342, 24.215], [0.49, -0.052, 20.864], [7.507, 2.748, 23.139], [7.417, 2.479, 20.912], [5.782, 6.443, 20.403], [9.26, 5.342, 24.217], [9.417, 3.237, 15.019], [7.463, 7.598, 20.944], [5.765, 0.08, 24.231], [2.266, 1.338, 22.651], [0.486, 3.652, 19.04], [9.262, 9.119, 22.825], [2.266, 0.08, 24.228], [7.393, -0.071, 20.671], [2.272, 1.193, 20.573], [5.479, 8.629, 16.938], [5.548, 9.706, 15.247], [8.904, 8.306, 17.417], [9.389, 1.342, 13.03], [5.832, 2.367, 18.873], [9.455, 9.895, 18.981], [3.093, 2.463, 15.181], [9.282, 2.322, 19.159], [1.946, 9.272, 16.107], [5.642, 4.2, 12.24], [5.093, 7.582, 18.831], [5.19, 10.099, 18.81], [0.6, 9.047, 19.491], [7.244, 8.967, 17.698], [10.174, 7.956, 14.205], [4.32, 1.143, 17.058], [1.621, 0.677, 16.71], [7.808, 5.126, 20.394], [3.158, 6.397, 10.604], [5.748, 1.852, 14.902], [5.847, 2.0, 16.806], [0.783, 7.549, 12.597], [8.252, 6.629, 16.917], [2.234, 7.715, 19.233], [3.375, 8.895, 17.088], [9.208, 8.774, 15.64], [3.854, 9.006, 19.564], [3.145, 5.145, 11.888], [9.26, 4.418, 17.929], [0.592, 9.819, 14.298], [10.178, 5.745, 11.062], [2.497, 2.268, 16.741]]}, "run_times": ["melt and quench of 2 cells with the learned potential PET-MAD, 64 runs (174 atoms): 3,138 to 5,772 s each on 4 vCPUs (AMD EPYC, Intel Xeon).", "r²SCAN relaxation, 128 runs (174 atoms): 139 to 947 s each on 16 vCPUs (AMD EPYC, Intel Xeon).", "HSE06 single point, 4 runs (174 atoms): 534 to 1,585 s each on 16 vCPUs (AMD EPYC, Intel Xeon)."]}